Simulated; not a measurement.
{"formula": "InAl4Se7", "space_group": "Pmn2_1", "property": "orbital make-up of the electronic states", "method": {"name": "r²SCAN+rVV10, with Löwdin's projections of the states", "program": "our DFT code", "known_error": "In our tests on 61 crystals, our DFT code and VASP agreed within 0.05 eV on a centre and 1 point on a share nine times in ten, but another choice of orbitals often changes a share by 10 to 60% of itself, and typically moves a centre by 0.1 eV, or by 0.3 for an early metal's d and 0.7 for a metal's p."}, "notes": ["Our DFT code projects the states on free atoms' orbitals, made orthogonal by Löwdin's method, and our own script averages over energy, so counts and shares are approximate.", "A shell's centre is the mean energy of the middle 80% of its filled states, over all its element's atoms, and its marks are the means around their 10% and 90% points. Its count includes its share of the bonds, so a formally empty shell has one too.", "Energies are from the valence-band top, and states are counted down to −17 eV. A shell may have gaps between its marks, so its centre is a mean and needn't be a level. Weight in a distant band can pull a mark far out, and the centre too.", "The shares of the highest filled and the lowest empty state are means over any states that are degenerate with them. Those within 0.3 eV can differ, since a flatter band nearby can outweigh that state.", "The rest of the states lies in shells that aren't named, such as most elements' outer s, or in no orbital, as between the atoms.", "These states are calculated without spin–orbit coupling, which would split In 5p and Se 4p.", "The remaining notes are on the crystal's structure and ground state.", "r²SCAN+rVV10 can choose the wrong magnetic order, or give one to a crystal that really has none."], "caution": "The crystal's structure or ground state is in some doubt; see the notes after the results.", "values": {"filled_shells": {"In 5s": {"electrons_per_atom": 1.4, "centre_eV": -3.91, "lower_mark_eV": -7.1, "upper_mark_eV": -0.1}, "In 5p": {"electrons_per_atom": 1.3, "centre_eV": null, "lower_mark_eV": null, "upper_mark_eV": -0.2}, "Al 3p": {"electrons_per_atom": 1.6, "centre_eV": null, "lower_mark_eV": null, "upper_mark_eV": -1.8}, "Se 4p": {"electrons_per_atom": 4.6, "centre_eV": -2.57, "lower_mark_eV": -5.3, "upper_mark_eV": -0.7}}, "shares_within_0.3_eV_of_the_valence_band_top_percent": {"Se 4p": 59, "In 5s": 21, "In 5p": 15, "Al 3p": 2, "the rest": 3}, "shares_within_0.3_eV_of_the_conduction_band_bottom_percent": {"In 5s": 40, "Se 4p": 38, "In 5p": 15, "Al 3p": 3, "the rest": 4}, "shares_of_the_highest_filled_state_percent": {"Se 4p": 59, "In 5s": 21, "In 5p": 15, "Al 3p": 1, "the rest": 3}, "shares_of_the_lowest_empty_state_percent": {"Se 4p": 42, "In 5s": 37, "In 5p": 12, "Al 3p": 3, "the rest": 6}}, "structure": {"cell": {"a": 15.577, "b": 6.63, "c": 6.303}, "sites": [["In", "2a", 0, 0.0666, 0], ["Al", "4b", 0.1243, 0.3424, 0.4841], ["Al", "4b", 0.2443, 0.8205, 0.4924], ["Se", "2a", 0, 0.1411, 0.5685], ["Se", "4b", 0.1184, 0.6717, 0.6112], ["Se", "4b", 0.1244, 0.3386, 0.0997], ["Se", "4b", 0.2468, 0.8302, 0.1048]], "relaxed_in": "r²SCAN+rVV10", "starting_structure": "a calculated one from the Alexandria database"}, "ground_state": {"method": "r²SCAN+rVV10", "program": "our DFT code", "energy_above_hull_meV_per_atom": 82, "magnetic_order": "antiferromagnetic"}, "notes_on_the_results": {"notes": ["Part of In 5p lies far down, among the s bands, which pull its lower mark down to −13.1 eV, and can pull its centre too, which comes out at −3.69 eV, so neither is given as a value.", "Part of Al 3p lies far down, among the s bands, which pull its lower mark down to −13.1 eV, and can pull its centre too, which comes out at −5.86 eV, so neither is given as a value.", "The remaining notes are on the crystal's structure and ground state.", "Where a spin is spread over several atoms, as here, the gap in r²SCAN+rVV10 was typically about half of HSE06's in our tests."]}, "run_times": {"this_property": ["Our DFT code, r²SCAN+rVV10 single point with density of states (48 atoms, 45 k-points, 180-point k-mesh for the density of states, spin-polarised): 12 min on 16 vCPUs (AMD EPYC)."]}}